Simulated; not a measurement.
{"material": "amorphous InGaZnO₄", "defect": "Cl in place of O", "method": "These results are calculated by density functional theory, in the hybrid HSE06 unless a key names another functional. The film is modelled by 6 periodic cells, with no surface, which were chosen from 8 for a low energy and a wide gap. First the learned potential PET-MAD-S 1.6 quenched them from the melt at about 60 K/ps, with springs to keep hot anions from pairing. r²SCAN then aged each by keeping whichever of over 100 local disturbances lowered it, and r²SCAN+rVV10 relaxed it to zero stress. Plain r²SCAN then relaxed its atoms once more. Each site is a random O atom of a cell. The film only relaxes about the defect, and isn't melted or annealed with it, so an impurity that was there during growth may be bonded otherwise. Our plane-wave PAW DFT code relaxed each charge at fixed volume and spin, first in r²SCAN (500 eV) from distorted starts and from the neighbouring charges' structures, and then in HSE06 (450 eV) from the best of those, at the k-point (¼, ¼, ¼), with Γ too for the band edges. Spin–orbit coupling and zero-point motion are left out. Charged cells have Kumagai and Oba's correction, and vertical levels that of Gake et al., both in our own code, with the film's dielectric constants from perturbation theory in r²SCAN, at Γ in one to three of its cells.", "known_error": "In our tests, mostly on vacancies, H and main-group guests in oxides and nitrides, a site's thermodynamic level in HSE06 moved by 0.05 eV in VASP at the same structures (root mean square), by 0.2 in a cell four times as large, and by 0.2 with 60% more starts, which moved a mean of six sites by 0.1. Most hardly moved, and a few by 1 eV or more. Those starts moved HSE06's vertical levels by 0.4 eV, and formation energies in both HSE06 and r²SCAN by 0.2, apart from two sites in Si₃N₄. Where we compared them, HSE06's gaps of such cells lay from about 1.5 eV under measured ones (SiO₂ and AlN) to about 1 over (Nb₂O₅), so whether a level near an edge is in a real film's gap isn't settled.", "check_against_measurements": "In HSE06, eleven vertical levels in amorphous oxides were 0.9 eV from measured absorption, photoemission and detrapping energies (root mean square), which misses our bar of 0.6, though an absorption also has the attraction that these leave out. The error in a change was 1.2 eV, against 2.1 for predicting none. HSE06's thermodynamic levels in two silicate glasses failed against redox potentials in melts: under 80% of pairs were in order, and changes were worse than predicting none. A melt compensates each charge and these cells don't, and the errors follow the defect's charge, by about 1 eV for each unit.", "definitions": "A level is the Fermi level at which two relaxed charges are equal in energy, whatever barrier lies between them. A vertical level keeps the atoms of its first charge, and has no attraction between electron and hole. Each method's edges are its own highest filled and lowest empty levels of the same cell with nothing added. They can be tail states, and they and the film's own traps can lie on the miscoordinated atoms that a fast quench leaves. U is the level at which a charge gains an electron less that at which it loses one. It is given only at sites where every carrier is on or beside the defect, so its mean needn't be the difference of the mean levels. A carrier counts as spread if under about half of it lies in a sphere of 15 atoms' volume. So small a cell can't hold a shallow, hydrogen-like state. A state with no unpaired electron is spin-restricted. Each method has its own state of each charge, which is the lowest that it found, except that one with a spread carrier has to be 0.7 eV lower to count, and one with a carrier trapped elsewhere 0.5 eV. Charges that weren't tried can be lower, as the film itself can trap further carriers. A bond is any contact within 0.45 Å of the covalent radii's sum that no third atom bridges at over 80°. Formation energies have the Fermi level at the method's own valence edge, and exchange atoms with Cl₂ molecules and O₂ molecules. They leave out what the glass itself gained, where undoing the defect shows a gain. An atom's spin or share is that in its Voronoi cell.", "charges_tried": ["+1", "0", "−1"], "site": "6 of 6", "place_angstrom": [4.84, 8.38, 10.06], "bonds_of_the_O_that_was_there_in_r2scan": "Ga at 1.78, Zn at 1.93, In at 2.09 Å", "the_host_cells_atoms_by_number_of_bonds_in_r2scan": {"Ga": {"4": 10, "5": 4, "6": 1}, "In": {"5": 8, "6": 7}, "O": {"3": 29, "4": 31}, "Zn": {"3": 1, "4": 10, "5": 4}}, "structure_before_relaxing_made_from_the_r2scan_host": {"lattice_angstrom": [[10.852, 0.009, 0.116], [0.005, 11.096, 0.023], [0.115, 0.02, 10.898]], "positions_angstrom": {"Ga1": [1.98, 8.16, 0.97], "Ga2": [5.51, 4.21, 3.62], "Ga3": [10.78, 1.68, 2.45], "Ga4": [3.16, 4.22, 8.77], "Ga5": [2.85, 0.72, 4.8], "Ga6": [7.01, 8.14, 6.9], "Ga7": [9.15, 3.21, 10.74], "Ga8": [-0.01, 5.17, 2.72], "Ga9": [3.76, 7.09, 9.47], "Ga10": [5.55, 5.18, 7.57], "Ga11": [4.86, 7.73, 2.02], "Ga12": [4.9, 6.99, 5.09], "Ga13": [1.64, 10.48, 9.37], "Ga14": [3.97, 1.52, 7.95], "Ga15": [0.06, 2.41, 5.04], "In16": [0.74, 5.44, 10.12], "In17": [9.33, 0.13, 10.84], "In18": [3.83, 9.48, 6.91], "In19": [6.89, 8.58, 10.39], "In20": [1.81, 6.89, 6.87], "In21": [9.7, 8.4, 8.48], "In22": [9.42, 7.43, 0.89], "In23": [0.25, 2.29, 8.01], "In24": [10.63, 9.72, 3.07], "In25": [7.03, 9.74, 2.78], "In26": [8.84, 0.07, 5.67], "In27": [7.78, 1.88, 2.81], "In28": [2.65, 11.22, 1.82], "In29": [6.36, 1.34, 10.68], "In30": [6.59, 5.05, 0.94], "O31": [7.24, 0.03, 4.24], "O32": [2.4, 2.44, 8.46], "O33": [6.36, 2.83, 1.26], "O34": [9.89, 6.07, 4.13], "O35": [5.69, 9.21, 1.35], "O36": [6.45, 10.56, 9.72], "O37": [4.61, 5.48, 9.2], "O38": [4.25, 0.77, 0.54], "O39": [7.52, 0.29, 1.38], "O40": [3.23, 7.75, 5.34], "O41": [2.32, 6.85, 10.66], "O42": [8.4, 1.73, 9.76], "O43": [2.53, 4.11, 10.57], "O44": [-0.14, 0.96, 6.41], "O45": [4.26, 1.05, 6.19], "O46": [8.71, 8.5, 2.8], "O47": [10.74, 3.49, 9.83], "O48": [7.59, 7.55, 8.59], "O49": [2.96, 8.03, 8.11], "O50": [9.97, 6.67, 9.68], "O51": [7.92, 4.44, 10.33], "O52": [2.38, 10.36, 5.8], "O53": [7.41, 1.24, 6.77], "O54": [4.79, 6.08, 1.21], "O55": [9.07, 9.21, 10.45], "O56": [1.63, 5.49, 5.31], "O57": [1.62, 2.02, 1.53], "O58": [10.26, 9.62, 5.09], "O59": [10.41, 0.04, 1.59], "O60": [4.02, 0.57, 3.37], "O61": [1.85, 5.41, 2.53], "O62": [0.33, 8.14, 1.71], "O63": [2.05, 2.44, 4.96], "O64": [2.31, 9.88, 11.06], "O65": [9.35, 2.55, 1.52], "O66": [4.03, 3.65, 2.54], "O67": [5.84, 9.59, 6.77], "O68": [3.09, 8.12, 2.42], "O69": [3.36, 10.88, 8.65], "O70": [6.24, 2.58, 4.07], "O71": [5.53, 6.85, 6.8], "O72": [7.85, 7.39, 5.49], "O73": [10.42, 3.55, 6.54], "O74": [10.58, 7.14, 6.85], "O75": [5.79, 7.75, 3.66], "O76": [4.19, 3.95, 7.16], "O77": [1.3, 11.23, 3.43], "O78": [8.48, 9.68, 7.24], "O79": [10.24, 5.44, 1.14], "O80": [9.61, 1.44, 4.08], "O81": [7.25, 4.56, 7.67], "O82": [7.41, 6.98, 0.69], "O83": [0.5, 0.83, 9.68], "O84": [4.46, 5.23, 4.71], "O85": [0.61, 9.52, 8.22], "O86": [7.01, 5.08, 3.0], "O87": [1.76, 5.32, 8.25], "O88": [5.48, 2.07, 8.86], "O89": [0.21, 3.41, 3.37], "Zn90": [6.93, 10.81, 7.91], "Zn91": [4.45, 10.25, 10.31], "Zn92": [3.23, 5.01, 1.14], "Zn93": [7.74, 6.73, 3.68], "Zn94": [10.51, 5.32, 5.87], "Zn95": [1.59, 2.38, 10.54], "Zn96": [7.19, 2.69, 8.01], "Zn97": [9.67, 7.8, 5.23], "Zn98": [2.2, 3.36, 3.05], "Zn99": [2.99, 4.13, 5.66], "Zn100": [5.96, 1.13, 5.34], "Zn101": [0.63, 10.22, 6.4], "Zn102": [4.82, 1.91, 2.2], "Zn103": [8.26, 5.74, 8.96], "Zn104": [2.43, 6.71, 3.83], "Cl105": [4.84, 8.38, 10.06]}}, "gap_in_hse06_ev": 2.77, "gap_in_r2scan_ev": 1.54, "levels": [{"charges": "+1/0", "above_valence_edge_in_hse06_ev": null, "below_conduction_edge_in_hse06_ev": null, "notes_on_hse06": ["Here there is no value, as a carrier is spread over the cell at charge 0."]}, {"charges": "0/−1", "above_valence_edge_in_hse06_ev": null, "below_conduction_edge_in_hse06_ev": null, "notes_on_hse06": ["Here there is no value, as a carrier is spread over the cell at charge 0 and −1."]}], "states_in_hse06": [{"charge": "+1", "unpaired_electrons": 0, "lowest_of_the_charges_tried_at_fermi_levels": "throughout the gap", "formation_energy_in_hse06_ev": -0.16, "formation_energy_in_r2scan_ev": 0.75, "correction_included_in_hse06_ev": 0.22, "bonds_of_the_added_Cl": "Ga at 2.24, Zn at 2.31, In at 2.48 Å", "unpaired_electrons_tried_in_either_method": [0], "starts": {"HSE06": 1, "r²SCAN": 6}, "largest_force_ev_per_angstrom": 0.033, "relaxed_positions_of_atoms_that_moved_over_0.15_angstrom": {"Ga9": [3.24, 6.81, 9.13], "Ga14": [3.98, 1.64, 7.86], "In18": [3.84, 9.63, 6.89], "In19": [7.12, 8.7, 10.48], "In20": [1.78, 6.97, 6.62], "O40": [3.21, 7.68, 5.16], "O41": [2.14, 6.92, 10.6], "O49": [2.87, 8.11, 7.9], "O76": [4.17, 3.79, 7.17], "O84": [4.58, 5.14, 4.83], "O87": [1.94, 5.56, 8.29], "Zn91": [4.46, 10.55, 10.18], "Zn104": [2.43, 6.72, 3.67], "Cl105": [4.72, 8.26, 9.99]}}, {"charge": "0", "unpaired_electrons": 1, "carriers": "some spread over the cell", "bonds_of_the_added_Cl": "Ga at 2.24, Zn at 2.31, In at 2.48 Å", "atoms_with_most_spin": [{"atom": "In23", "spin": 0.03, "from_the_added_atom_angstrom": 7.1, "bonds": "O at 2.09, O at 2.11, O at 2.12, O at 2.21, O at 2.22 Å"}], "unpaired_electrons_tried_in_either_method": [1], "starts": {"HSE06": 3, "r²SCAN": 10}, "largest_force_ev_per_angstrom": 0.007, "relaxed_positions_of_atoms_that_moved_over_0.15_angstrom": {"Ga9": [3.25, 6.8, 9.14], "In19": [7.12, 8.71, 10.49], "In20": [1.77, 6.98, 6.63], "O40": [3.21, 7.7, 5.19], "O41": [2.16, 6.9, 10.62], "O49": [2.87, 8.11, 7.92], "O87": [1.95, 5.56, 8.3], "Zn91": [4.45, 10.54, 10.2], "Cl105": [4.74, 8.25, 9.98]}}, {"charge": "−1", "unpaired_electrons": 0, "carriers": "some spread over the cell", "bonds_of_the_added_Cl": "Ga at 2.24, Zn at 2.31, In at 2.47 Å", "other_minima": [{"uncorrected_energy_over_this_in_hse06_ev": 0.69, "unpaired_electrons": 2}], "unpaired_electrons_tried_in_either_method": [0, 2], "starts": {"HSE06": 2, "r²SCAN": 18}, "largest_force_ev_per_angstrom": 0.017, "relaxed_positions_of_atoms_that_moved_over_0.15_angstrom": {"Ga9": [3.26, 6.76, 9.18], "In19": [7.13, 8.72, 10.5], "In20": [1.74, 6.97, 6.68], "O49": [2.82, 8.09, 8.0], "O87": [1.97, 5.53, 8.32], "Zn91": [4.45, 10.48, 10.25], "Cl105": [4.79, 8.22, 9.91]}}]}